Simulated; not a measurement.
{"formula": "SrVO3", "space_group": "Cmcm", "property": "Bader charges", "method": {"name": "r²SCAN+U (U = 1 eV on V), with Bader's analysis of the density", "program": "our DFT code", "known_error": "In our tests on over 100 crystals, our DFT code's and VASP's mean charges of an element differed by 0.01 e in the median, and by about 0.3 e at most, in perchlorates, where our DFT code's match a calculation with all the electrons."}, "notes": ["Sites are numbered by element in the order of the structure's list, and are given only where an element's atoms differ by 0.05 e or more.", "A Bader charge is not an oxidation state: in a salt it's usually smaller, and in an alloy it also counts how the atoms share the space.", "Our own script averages the atoms' charges, and gives any maximum of the density on a bond between two like atoms of a non-metal or metalloid to those atoms.", "The remaining notes are on the crystal's structure and ground state.", "r²SCAN+U can choose the wrong magnetic order, or give one to a crystal that really has none.", "A U can give moments to a compound with one d electron that really has none, as it does the metal SrVO₃, and VO₂, whose ions really pair."], "caution": "The crystal's structure or ground state is in some doubt; see the notes after the results.", "values": {"mean_charges_e": {"Sr": 1.65, "V": 2.11, "O": -1.25}, "charges_of_unlike_sites_e": {"O1": -1.16, "O2": -1.3}, "mean_basin_volumes_Å3": {"Sr": 19.9, "V": 8.0, "O": 18.6}}, "structure": {"cell": {"a": 5.6, "b": 12.199, "c": 5.352}, "sites": [["Sr", "4c", 0, 0.1096, 0.25], ["V", "4c", 0, 0.4451, 0.25], ["O", "4c", 0, 0.3081, 0.25], ["O", "8e", 0.2802, 0, 0]], "relaxed_in": "r²SCAN+U (U = 1 eV on V)", "starting_structure": "a guess, made by putting other elements into another crystal's structure, and relaxing or resizing it with learned potentials"}, "ground_state": {"method": "r²SCAN+U", "program": "our DFT code", "energy_above_hull_meV_per_atom": 67, "magnetic_order": "ferromagnetic", "kind_of_order_is_decided_in_this_method": false}, "notes_on_the_results": {"notes": ["The basins leave out 8% of the cell, where the density is under 0.001 electrons per bohr³.", "The remaining notes are on the crystal's structure and ground state.", "The crystal lies 67 meV per atom above another structure of this formula, one built by analogy with a form of CaVO₃, in space group Cmmm.", "Another structure of this formula, a measured one (COD 1512117) in space group Pm-3m, lies 56 meV per atom below the crystal.", "The magnetic order is undecided, since the lowest states are too close to rank with confidence.", "The gap depends on the order: in r²SCAN+U and on the same k-points, another state, with opposed spins and no net moment, has a gap that is 0.06 eV wider."]}, "run_times": {"this_property": ["Our DFT code, r²SCAN+U single point with Bader charges (10 atoms, 240 k-points, spin-polarised): 44 s on 4 vCPUs (AMD EPYC)."]}}